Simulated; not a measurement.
{"fragment": "N2O", "formula": "N2O", "face": "Ir(111)", "about": "Part of a network of reactions for the thermal atomic layer deposition of Ir on itself. The slab was cut from the crystal at rev-vdW-DF2's lattice (a = 3.859 Å), and is 11.1 Å thick, with its lowest 67% of atoms held. In rev-vdW-DF2's tests of this slab with Cl, CO and an adatom, a finer k-mesh than the energies' moved an energy of adsorption by up to 0.02 eV (1.0%), a wider cell (where the site was the same) by 0.05 eV (2.3%), and more held layers by 0.06 eV (2.9%), where the percentages are of those energies' mean size.", "method": "Plane-wave PAW DFT. rev-vdW-DF2 made the structures and vibrations, from starts that learned potentials proposed, and r²SCAN+rVV10, optB88-vdW and RPBE are single points on those structures. optB88-vdW is close kin to rev-vdW-DF2, so their agreement shows little, and RPBE has no dispersion, so it binds large fragments too weakly. A star marks what is adsorbed. Each fragment is alone in its cell on a clean face, where a film that grows is crowded and rough. Energies are electronic, with no zero-point energy unless they say so. The slab is Ir96, with its lowest 64 atoms held, in a cell of 1.03 nm² by 27.5 Å, with a dipole correction. Its k-mesh is 2×2 shifted for structures and 3×3 shifted for energies, which are extrapolated from a Gaussian smearing of 0.2 eV. Each energy had a search for lower electronic states. rev-vdW-DF2's also tested for a magnet, and the other methods have spin only where it found one. Free molecules and solids were relaxed in rev-vdW-DF2 too, in cells and meshes of their own, and each method has one cutoff for them and the slab. Atoms count as bonded within 1.22 times the sum of their covalent radii plus 0.1 Å, and hollows of different stacking aren't told apart. Wavenumbers are with the slab held still, so by the reduced mass the stretch of a bond to one of its atoms is too low, by up to about half where that atom is much the lighter.", "search": "The learned potential PET-MAD relaxed 112 starts, which were made by bringing the free molecule down onto the face, and as that could put its centre on the slab, 48 more that were docked. It then tried 64 changes to the lowest. Another learned potential relaxed 144 more starts. DFT relaxed 5 of the proposed structures.", "known_errors": ["Against 9 binding energies of H, O and small molecules on Ru, Rh and Ir, derived from measurements, the mean absolute error was 0.33 eV (29% of the mean size) in rev-vdW-DF2, 0.49 (43%) in r²SCAN+rVV10, 0.33 (29%) in optB88-vdW and 0.29 (25%) in RPBE. In rev-vdW-DF2, all of them were too strong. RPBE's error is mostly that of NH₃ and two alkanes, which it binds too weakly or not at all. In rev-vdW-DF2, 7 differences between them of over 0.2 eV (0.61 on average) were 25% off, and 100% had the right sign. So rev-vdW-DF2 missed our pass mark (0.2 eV and 25%, with differences under 50% off and 85% right in sign). Trends between faces are barely tested. No measured case had a halogen, a precursor or a large ligand, or was on Mo or a compound.", "A random 75 early fragments were searched again, about three times as hard and from another seed. In rev-vdW-DF2 that found a state over 0.1 eV lower (3% of a mean formation energy) in 6 of them, by at most 0.8 eV. The larger ones among them had had about 50 to 65 starts on PET-MAD, where later ones have 112."], "adsorption_energy_eV": {"reaction": "N2O(g) → N2O*", "rev-vdW-DF2": -0.56, "r²SCAN+rVV10": -0.74, "optB88-vdW": -0.59, "RPBE": 0.26, "range": "1.00 eV, 186% of their mean size (0.18 eV without RPBE)", "signs": "differ, but only by RPBE's"}, "formation_energy_eV": {"reaction": "2 NH3(g) + H2O(g) → N2O* + 4 H2(g)", "rev-vdW-DF2": 3.83, "r²SCAN+rVV10": 4.14, "optB88-vdW": 3.71, "RPBE": 4.62, "range": "0.91 eV, 22% of their mean size (0.43 eV without RPBE)", "signs": "agree"}, "desorption": {"about": "Whole, by detailed balance with an ideal gas, assuming that every collision sticks with no barrier, on 15 sites a nm². It may react sooner. The adsorbate's atoms vibrate harmonically on a rigid slab, with imaginary modes and those under 50 cm⁻¹ raised to that, which understates the entropy of what is loosely bound.", "°C": [200, 300, 400], "rev-vdW-DF2_zero_point_change_on_adsorbing_eV": -0.02, "free_energy_of_adsorption_at_10_Pa_eV": {"rev-vdW-DF2": [0.6, 0.84, 1.08], "r²SCAN+rVV10": [0.41, 0.66, 0.9], "optB88-vdW": [0.57, 0.81, 1.05]}, "log10_rate_constant_per_s": {"rev-vdW-DF2": [10.4, 11.4, 12.1], "r²SCAN+rVV10": [8.5, 9.8, 10.7], "optB88-vdW": [10.1, 11.2, 11.9], "range": [1.9, 1.6, 1.4]}, "unbound_at_this_structure_or_too_weakly_bound_for_a_rate_in": ["RPBE"]}, "in_rev-vdW-DF2": {"bonded": "N to 1 Ir; O to 1 Ir", "bonds_to_the_slab_Å": {"N1–Ir(s)": [1.98], "O3–Ir(s)": [2.05]}, "own_bonds_Å": {"N1–N2": 1.2, "N2–O3": 1.35}, "bader_charge_e": -0.64, "bader_charges_e": {"N1": -0.28, "N2": 0.17, "O3": -0.52}, "work_function_eV": {"clean": 5.75, "with_it": 6.08}, "d_band_centre_of_the_bonded_atoms_when_clean_eV": -2.13, "largest_move_of_a_slab_atom_Å": 0.11, "wavenumbers_cm-1": "99 133 172 336 387 411 589 732 1536", "poses_and_their_eV_above_it_on_the_structures_mesh": [["N to 1 Ir; O to 1 Ir", 0.0], ["N to 2 Ir; N to 1 Ir", 0.04], ["N to 1 Ir", 0.12], ["N to 1 Ir (×2)", 0.23], ["N to 2 Ir; O to 1 Ir", 0.28]], "structure_Å": "N1 0.00 0.00 2.06; N2 -0.53 -0.89 2.68; O3 -1.15 -1.95 2.11; Ir(s) 0.18 0.30 0.11; Ir(s) -1.21 -2.06 0.06"}, "run_times": ["a search for a fragment's poses with the learned potential PET-MAD (99 atoms): 608 s on 16 vCPUs (AMD EPYC).", "relaxations with a learned potential, and not DFT (99 atoms): 13 s on one shared H100.", "rev-vdW-DF2 relaxation of a slab, 6 runs (96 to 99 atoms): 58 to 169 s each on 16 vCPUs (AMD EPYC).", "rev-vdW-DF2 single point on a slab, with a search for lower electronic states, 4 runs (96 to 99 atoms): 30 to 685 s each on 16 vCPUs (AMD EPYC).", "r²SCAN+rVV10 single point on a slab, with a search for lower electronic states, 2 runs (96 to 99 atoms): 206 to 324 s each on 16 vCPUs (AMD EPYC).", "optB88-vdW single point on a slab, with a search for lower electronic states, 2 runs (96 to 99 atoms): 52 to 93 s each on 16 vCPUs (AMD EPYC).", "RPBE single point on a slab, with a search for lower electronic states, 2 runs (96 to 99 atoms): 39 to 77 s each on 16 vCPUs (AMD EPYC).", "rev-vdW-DF2 force constants of an adsorbate by finite differences in the DFT code (99 atoms): 651 s on 16 vCPUs (AMD EPYC)."]}